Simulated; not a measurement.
{"formula": "Sc4SnAsSe2", "space_group": "P2/m", "property": "Mössbauer parameters", "of": {"nucleus": "119Sn"}, "method": {"name": "r²SCAN", "program": "dft", "known_error": "In our tests its isomer shifts missed 27 measured ones by 0.12 mm/s on average, and its splittings were typically a quarter off, and too large for tin(II)."}, "notes": ["The parameters are for atoms at rest. Velocities are for the γ ray of 23.87 keV. The splitting has the sign of eQVzz, for the excited level's tabulated quadrupole moment Q of −132 mb (Stone, IAEA, INDC(NDS)-0833, 2021).", "The isomer shift is against CaSnO₃ or SnO₂, from the density at the nucleus by a straight line that is fitted to the measured shifts of 27 sites. How well it ranks similar crystals hasn't been tested.", "Spin–orbit coupling is left out, which can move the gradients at and beside Sn. In our tests it moved some heavy elements' by next to nothing, and Bi's in Bi₂Se₃ by over half."], "structure": {"cell": {"a": 6.856, "b": 3.929, "c": 6.858, "beta": 109.3}, "sites": [["Sc", "2m", 0.2604, 0, 0.7583], ["Sc", "2n", 0.2592, 0.5, 0.2513], ["Sn", "1a", 0, 0, 0], ["As", "1e", 0.5, 0.5, 0], ["Se", "1f", 0, 0.5, 0.5], ["Se", "1g", 0.5, 0, 0.5]], "relaxed_in": "r²SCAN", "starting_structure": "a calculated one from the Alexandria database"}, "values": {"sites": {"Sn": {"isomer_shift_mm_per_s": 1.95, "quadrupole_splitting_mm_per_s": -0.3, "Vzz_1e21_V_per_m2": 3.63, "asymmetry": 0.15, "Vzz_axis": "along b"}}}, "ground_state": {"method": "r²SCAN", "program": "dft", "energy_above_hull_meV_per_atom": 52, "magnetic_order": "none"}, "notes_on_the_results": {"notes": ["By Löwdin's projections, Sn's valence shell holds 1.45 s and 3.44 p electrons, of which the p orbital along the axis of Vzz holds 1.10 electrons, and the two across it 1.17 each on average. These counts move charge from anions to cations, so they compare only between sites with like neighbours, and to about 0.03 electron. In our tests an imbalance of under 0.2 electron followed the gradient poorly. In a few test crystals an s electron was worth about +3.6 mm/s of shift, and a p electron −0.4."]}, "run_times": {"this_property": ["r²SCAN single point with electric field gradients, 2 runs (8 atoms): 17 s (1,024 k-points) and 29 s (2,304 k-points) on 16 vCPUs (AMD EPYC).", "r²SCAN single point (8 atoms, 490 k-points): 14 s on 16 vCPUs (AMD EPYC).", "Together these used 16 vCPU-minutes."]}}